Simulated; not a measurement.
{"formula": "AgIn5Ga2", "space_group": "Cmcm", "property": "plasma frequency and Fermi velocity", "method": {"name": "r²SCAN", "program": "The DFT code and BoltzTraP2 26.3.1", "known_error": "In our tests on 28 metals, its plasma frequencies missed the measured ones by 13% in the median and were mostly too high, most of all in the magnets Fe and FeSn, at 1.7 and 2.6 times the measured."}, "notes": ["BoltzTraP2 interpolated the bands from 14160 irreducible k-points. The sums over the Fermi surface are at 300 K, without spin–orbit coupling. The plasma frequency is Drude's, unscreened. All electrons are taken to have one mean free path λ, which isn't calculated. Correlations that make electrons heavier are left out."], "caution": "The crystal's structure or ground state is in some doubt; see the notes after the results.", "values": {"plasma_frequency_eV": 6.96, "rms_fermi_velocity_1e5_m_per_s": 10.6, "resistivity_times_mean_free_path_1e-16_ohm_m2": 11.4, "lowest_plasma_frequency_eV": 6.08, "highest_plasma_frequency_eV": 8.3, "resistivity_times_mean_free_path_along_best_axis_1e-16_ohm_m2": 8.43, "resistivity_times_mean_free_path_along_worst_axis_1e-16_ohm_m2": 14.0}, "structure": {"cell": {"a": 3.379, "b": 12.688, "c": 17.452}, "sites": [["Ag", "4c", 0, 0.1093, 0.25], ["In", "4c", 0, 0.4265, 0.25], ["In", "8f", 0, 0.0963, 0.0836], ["In", "8f", 0, 0.3777, 0.0669], ["Ga", "8f", 0, 0.2478, 0.6719]], "relaxed_in": "r²SCAN", "starting_structure": "a calculated one from the Alexandria database"}, "ground_state": {"method": "r²SCAN", "program": "dft", "energy_above_hull_meV_per_atom": 79, "magnetic_order": "none"}, "notes_on_the_results": {"notes": ["The plasma frequency is 8.30 eV along a, 6.26 along b and 6.08 along c, with a root mean square of 6.96. On their own k-mesh, these sums have 0.38 states per eV and atom at the Fermi level.", "The resistivity times λ is 8.43 × 10⁻¹⁶ Ω m² along a, 13.6 along b and 14.0 along c, with a harmonic mean of 11.4.", "The remaining notes are on the crystal's structure and ground state.", "The crystal's relaxation moved far from the starting structure."]}, "run_times": {"this_property": ["r²SCAN single point with band energies, 29 runs (16 atoms, 160 k-points): from 12 s (bands at 54 k-points) to 1.7 min (bands at 1,180 k-points) on 16 vCPUs, summing to 35 min.", "BoltzTraP2, band interpolation and Boltzmann transport, 5 runs (16 atoms): from 12 s (12 bands, 54 irreducible k-points) to 38 s (13 bands, 1,910 irreducible k-points) on 4 vCPUs (AMD EPYC), summing to 1.7 min.", "BoltzTraP2, band interpolation and Boltzmann transport, 2 runs (16 atoms, 13 bands): 2.1 min (5,166 irreducible k-points) and 11 min (14,160 irreducible k-points) on 32 vCPUs (AMD EPYC).", "Together these used 17 vCPU-hours."]}}